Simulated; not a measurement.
{"formula": "Ba2MnGaS5", "space_group": "Cmc2_1", "property": "band gap", "method": {"name": "HSE06, without phonons or spin–orbit coupling", "program": "dft", "known_error": "In our tests on 44 magnetic insulators of 3d metals, HSE06 missed the measured gap, mostly an edge of absorption, by 0.7 eV on average, and was usually too wide."}, "notes": ["HSE06 can hold up moments and open a false gap in a compound that is really a metal, as many with one d electron or a mixed valence are.", "Coordinates of k are in the reciprocal axes of the conventional cell.", "The remaining notes are on the crystal's structure and ground state.", "r²SCAN+rVV10 can choose the wrong magnetic order, or give one to a crystal that really has none."], "caution": "The crystal's structure or ground state is in some doubt; see the notes after the results.", "structure": {"cell": {"a": 3.966, "b": 17.611, "c": 12.545}, "sites": [["Ba", "4a", 0, 0.1197, 0], ["Ba", "4a", 0, 0.138, 0.3769], ["Mn", "4a", 0, 0.2092, 0.663], ["Ga", "4a", 0, 0.4319, 0.2528], ["S", "4a", 0, 0.0663, 0.6488], ["S", "4a", 0, 0.2913, 0.0445], ["S", "4a", 0, 0.3105, 0.313], ["S", "4a", 0, 0.3389, 0.6836], ["S", "4a", 0, 0.497, 0.8986]], "relaxed_in": "r²SCAN+rVV10", "starting_structure": "a calculated one from the Alexandria database"}, "values": {"band_gap_eV": 0.78, "gap_type": "direct", "valence_top_at": "zone-boundary point k = (0, 0, 0.5)", "conduction_bottom_at": "zone-boundary point k = (0, 0, 0.5)", "least_direct_gap_eV": 0.78}, "ground_state": {"method": "r²SCAN+rVV10", "program": "dft", "energy_above_hull_meV_per_atom": 78, "band_gap_eV": 0.16, "magnetic_order": "antiferromagnetic"}, "notes_on_the_results": {"notes": ["The remaining notes are on the crystal's structure and ground state.", "Calculated moments can open a gap as narrow as this crystal's in one that is really a metal, as r²SCAN's do in TaSe₂, though a real gap may also be wider."]}, "run_times": {"this_property": ["HSE06 single point with band energies, 3 runs (18 atoms, 20 k-points, bands at 4 k-points, spin-polarised): 65 to 81 s each on 16 vCPUs (AMD EPYC), summing to 3.6 min.", "PBEsol+U single point, 2 runs (18 atoms, 10 k-points, spin-polarised): 13 s each on 4 vCPUs (AMD EPYC).", "PBEsol+U search for the lowest filling of the orbitals (18 atoms, 10 k-points, spin-polarised, light settings): 33 s on 4 vCPUs (AMD EPYC).", "Together these used 62 vCPU-minutes."]}}